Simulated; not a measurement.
{"formula": "Hf3Zr3Co4", "space_group": "Amm2", "property": "electric field gradients and quadrupole couplings", "method": {"name": "r²SCAN", "program": "dft", "known_error": "In our tests on 74 crystals, none a known magnet or with a U, 83 quadrupole couplings lay typically 10% from the measured ones, but small ones can be far off, and in four salts with nearly degenerate d orbitals Fe's Mössbauer splittings were mostly 1.6 to 3 times too large."}, "notes": ["The gradients are for atoms at rest. Vzz is the tensor's principal value of largest size. A coupling is the size of eQVzz/h, for the isotope's tabulated quadrupole moment Q (Stone, IAEA, INDC(NDS)-0833, 2021). A site's number counts its element's sites in the structure's order.", "Spin–orbit coupling is left out, which can move the gradients at and beside Hf. In our tests it moved some heavy elements' by next to nothing, and Bi's in Bi₂Se₃ by over half.", "The gradients are those of the magnetic state, whose order, uneven filling of the orbitals or slight distortion can give a site a gradient or an asymmetry that the structure's symmetry forbids. Where it makes a site's atoms differ, the largest is given. An NQR line leaves out the hyperfine field of that order, which would split it.", "The remaining notes are on the crystal's structure and ground state.", "r²SCAN puts the magnetic metals Cr, Fe and Co too low in energy beside many of their compounds, so one that has been made can seem unstable, most of all where that element is among its competing phases.", "r²SCAN can give a metal moments that are too large, or that the real one lacks, and can choose the wrong order."], "caution": "Some of these results are doubtful; see the notes after them.", "structure": {"cell": {"a": 3.263, "b": 10.111, "c": 10.547}, "sites": [["Hf", "2a", 0, 0, 0], ["Hf", "4e", 0.5, 0.2333, 0.4492], ["Zr", "2a", 0, 0, 0.3205], ["Zr", "4d", 0, 0.1686, 0.7093], ["Co", "2b", 0.5, 0, 0.5456], ["Co", "2b", 0.5, 0, 0.8073], ["Co", "4e", 0.5, 0.1321, 0.1635]], "relaxed_in": "r²SCAN", "starting_structure": "a calculated one from the Alexandria database"}, "values": {"sites": {"Hf1": {"Vzz_1e21_V_per_m2": 11.7, "asymmetry": 0.8, "isotope": "177Hf", "quadrupole_coupling_size_MHz": 952, "highest_NQR_line_MHz": 190}, "Hf2": {"Vzz_1e21_V_per_m2": -8.24, "asymmetry": 0.58, "isotope": "177Hf", "quadrupole_coupling_size_MHz": 672, "highest_NQR_line_MHz": 139}, "Zr1": {"Vzz_1e21_V_per_m2": 4.05, "asymmetry": 0.29, "isotope": "91Zr", "quadrupole_coupling_size_MHz": 17.2, "highest_NQR_line_MHz": 5.09}, "Zr2": {"Vzz_1e21_V_per_m2": 4.0, "asymmetry": 0.87, "isotope": "91Zr", "quadrupole_coupling_size_MHz": 17.0, "highest_NQR_line_MHz": 4.6}, "Co1": {"Vzz_1e21_V_per_m2": -6.52, "asymmetry": 0.44, "Vzz_axis": "along c (towards a neighbouring Co)", "isotope": "59Co", "quadrupole_coupling_size_MHz": 66.2, "highest_NQR_line_MHz": 13.9}, "Co2": {"Vzz_1e21_V_per_m2": 6.6, "asymmetry": 0.5, "Vzz_axis": "along a", "isotope": "59Co", "quadrupole_coupling_size_MHz": 67.1, "highest_NQR_line_MHz": 14.0}, "Co3": {"Vzz_1e21_V_per_m2": 6.48, "asymmetry": 0.53, "Vzz_axis": "along a", "isotope": "59Co", "quadrupole_coupling_size_MHz": 65.8, "highest_NQR_line_MHz": 13.7}}}, "ground_state": {"method": "r²SCAN", "program": "dft", "energy_above_hull_meV_per_atom": 168, "magnetic_order": "ferrimagnetic", "kind_of_order_is_decided_in_this_method": false}, "notes_on_the_results": {"notes": ["By Löwdin's projections, Co1's d orbitals hold 7.87 electrons, and dxy + dx²−y² − (dxz + dyz)/2 − dz² is 0.00, with z along the axis of Vzz; Co2's d orbitals hold 7.93 electrons, and dxy + dx²−y² − (dxz + dyz)/2 − dz² is +0.02, with z along the axis of Vzz; Co3's d orbitals hold 7.88 electrons, and dxy + dx²−y² − (dxz + dyz)/2 − dz² is +0.08, with z along the axis of Vzz. These counts move charge from anions to cations, so they compare only between sites with like neighbours, and to about 0.03 electron. A positive imbalance makes Vzz more positive, but uneven p orbitals, which aren't counted, often outweigh it.", "At Hf1, Hf2, Zr1 and Zr2, a coarser mesh of k-points may change the gradient by up to a quarter, or by 0.04 × 10²¹ V/m² where it is small.", "Where the asymmetry is near 1, Vzz's sign and axis say little.", "The remaining notes are on the crystal's structure and ground state.", "The crystal's relaxation moved far from the starting structure."]}, "run_times": {"this_property": ["r²SCAN single point with electric field gradients, 2 runs (10 atoms, spin-polarised): 2.8 min (1,078 k-points) and 13 min (2,176 k-points) on 16 vCPUs.", "r²SCAN single point (10 atoms, 528 k-points, spin-polarised): 3.5 min on 16 vCPUs (Intel Xeon).", "Together these used 5.1 vCPU-hours."]}}